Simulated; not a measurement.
{"formula": "Sc3NSe", "space_group": "Cmcm", "property": "optical response and colour of a metal", "method": {"name": "r²SCAN", "program": "dft", "known_error": "In our tests on 21 metals, its reflectance near 633 nm missed the measured one by 4 percentage points in the median, but by 19 to 28 in copper, TiN and AuAl₂, and in an earlier test by 38 in VN."}, "notes": ["The spectrum is that of independent particles, without local fields or spin–orbit coupling. The free electrons' damping isn't calculated, but taken as 0.1 eV. The transitions between bands are smeared by 0.1 eV, and their lifetimes, which would smooth peaks and dips, are left out.", "A reflectance is a flat surface's at normal incidence, and the colour is that of its mirror reflection in daylight. They and ε are means over polarisations. The film is free-standing and has that mean ε, and the sunlight is AM1.5G. The sphere is far smaller than the wavelength, and a value for a range is a mean over photon energy.", "The lowest plasmon is taken as the first energy at which ε₁ rises through zero with an ε₂ under 2, or under 5 if that zero is sharp. The strongest peak of energy loss can lie far higher. Over 8 eV ε₁ often grazes zero, so the plasmon can be many eV wide, and another zero could have counted. Its energy hasn't been tested against measurement."], "structure": {"cell": {"a": 3.464, "b": 11.093, "c": 8.496}, "sites": [["Sc", "4c", 0, 0.0554, 0.25], ["Sc", "8f", 0, 0.3754, 0.0489], ["N", "4a", 0, 0, 0], ["Se", "4c", 0, 0.7485, 0.25]], "relaxed_in": "r²SCAN", "starting_structure": "a calculated one from the Alexandria database"}, "values": {"unscreened_plasma_energy_of_free_electrons_eV": 3.28, "least_unscreened_plasma_energy_over_polarisations_eV": 2.8, "polarisation_of_plasmon_and_onset": "along a", "lowest_plasmon_eV": 16.44, "interband_onset_eV": null, "reflectance_percent": {"450 nm": 30, "550 nm": 37, "633 nm": 46, "650 nm": 47}, "permittivity_at_633_nm": {"ε1": -0.98, "ε2": 11}, "interband_ε2": {"0.5 eV": 26, "0.75 eV": 14, "1 eV": 17, "1.25 eV": 19, "1.5 eV": 17, "2 eV": 10, "3 eV": 6.3, "5 eV": 7.3}, "plasmonic_quality_−ε1/ε2_at_633_nm": 0.09, "colour_CIELAB": {"L*": 68, "a*": 3, "b*": 11, "C*": 11}, "sunlight_absorbed_by_an_opaque_piece_percent": 55, "daylight_through_a_10_nm_film_percent": 46, "width_of_hyperbolic_range_eV": 0.0, "absorption_of_a_small_sphere_in_water_um2_per_um3": {"400 to 700 nm": 22, "700 to 1350 nm": 8.1}, "mean_interband_ε2_from_800_to_2500_nm": 17}, "ground_state": {"method": "r²SCAN", "program": "dft", "energy_above_hull_meV_per_atom": 63, "magnetic_order": "none"}, "notes_on_the_results": {"notes": ["The free electrons' plasma energy is 3.28 eV (3.9 along a, 2.8 along b and 3.0 along c). The plasmon is given for light polarised along a, where the crystal conducts best. That polarisation's ε₁ first rises through zero at 1.06 eV, but with an ε₂ of 13 that is too damped to count as a plasmon. The lowest zero that is sharp, or has little loss, is the plasmon at 16.44 eV.", "Up to 8 eV, the mean ε₂ of the transitions between bands has local peaks of 19 at 1.2 eV and 8.4 at 4.5 eV. For light polarised along a, the ε₂ of the transitions between bands is already over 1 at 0.3 eV, the lowest energy that is looked at, so no onset is given. A clear window, in which it stays under 1 just above the plasmon, is looked for only where the plasmon lies under 5 eV.", "At 633 nm, by axis, ε is 0.27 + 9.8i along a, −2.4 + 12i along b and −0.83 + 12i along c. Depending on the polarisation, it reflects 41% along a, 50% along b and 46% along c, a contrast of 8 points by the unrounded values.", "Between 0.5 and 5 eV, a small sphere of it in water absorbs with its most prominent peak at 3.24 eV, where its cross-section for each volume is 26 μm² per μm³ and ε is 2.9 + 6.3i for the polarisation that absorbs most. By 5 eV that cross-section has risen further, to 46. The sphere's plasmon needs ε₁ near −3.5 and a small ε₂.", "From 1.44 eV to 2.59 eV, ε₁ is negative for one polarisation and positive for another, and that is the widest of several such stretches. But to count as hyperbolic it has to be larger in size than ε₂ in both, and no such range is 0.05 eV wide. Within that stretch it comes nearest at 1.56 eV, where ε is 0.63 + 12i along a, −3.7 + 21i along b and 2.7 + 15i along c."]}, "run_times": {"this_property": ["r²SCAN single point with independent-particle optics (10 atoms, 432 k-points, 216-point k-mesh for the optics, 136 bands, k·p interpolation between the k-points): 1.9 min on 4 vCPUs (AMD EPYC)."]}}